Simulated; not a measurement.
{"formula": "AgMnVCl6", "space_group": "P-31c", "property": "effective masses", "method": {"name": "r²SCAN+U without spin–orbit coupling or phonons, as the bare bands' conductivity masses, averaged over each edge's carriers at 300 K", "program": "The DFT code and BoltzTraP2 26.3.1"}, "notes": ["A carrier's mass is the harmonic mean over directions.", "The distance to the next band is the least at one k-point, among the states within 0.1 eV of the edge.", "A density-of-states mass is that of one band with both spins which would hold as many carriers.", "Spin–orbit coupling splits a degenerate valence top, and can make the holes' density-of-states mass lighter.", "The moments are held in their order, which a real crystal may have lost at 300 K. Another order, even of nearly the same energy, can halve or double a heavy mass.", "These masses can depend strongly on the U, and with the same U two codes differed by a quarter in one of our tests. Real carriers in such a crystal may hop as small polarons, which are left out.", "The remaining notes are on the crystal's structure and ground state.", "In our tests on five chlorides and bromides, the gap in r²SCAN with a U was up to 1.5 eV too narrow.", "r²SCAN+U can choose the wrong magnetic order, or give one to a crystal that really has none."], "caution": "Some of these results are doubtful; see the notes after them.", "values": {"electron_mass_mₑ": 5.4, "electron_masses_by_direction_mₑ": {"in the ab plane": 4.2, "along c": 12}, "electron_density_of_states_mass_mₑ": 3.2, "effective_density_of_conduction_states_at_300_K_per_cm3": 1.4e+20, "conduction_bottom_at": "Γ", "distance_to_the_next_conduction_band_of_its_spin_eV": 0.0, "distance_to_the_conduction_bottom_of_the_other_spin_eV": 1.32, "hole_mass_mₑ": 1.5, "hole_masses_by_direction_mₑ": {"in the ab plane": 2.1, "along c": 1.0}, "hole_density_of_states_mass_mₑ": 1.5, "effective_density_of_valence_states_at_300_K_per_cm3": 4.8e+19, "valence_top_at": "Γ", "distance_to_the_next_valence_band_of_its_spin_eV": 0.0, "distance_to_the_valence_top_of_the_other_spin_eV": 0.51}, "structure": {"cell": {"a": 6.351, "c": 11.826}, "sites": [["Ag", "2b", 0, 0, 0], ["Mn", "2c", "1/3", "2/3", 0.25], ["V", "2d", "2/3", "1/3", 0.25], ["Cl", "12i", 0.0164, 0.3633, 0.634]], "relaxed_in": "r²SCAN+U (U = 1.7 eV on Mn and 1 eV on V)", "starting_structure": "a calculated one from the Alexandria database"}, "ground_state": {"method": "r²SCAN+U", "program": "dft", "energy_above_hull_meV_per_atom": 7, "magnetic_order": "ferromagnetic", "kind_of_order_is_decided_in_this_method": false}, "notes_on_the_results": {"notes": ["Two bands of one spin meet at the valence top, to within 5 meV.", "The gap of these bands, 0.88 eV, is well under HSE06's, 2.17, but HSE06 can overstate the gaps of such compounds, so either may be the nearer.", "The remaining notes are on the crystal's structure and ground state.", "The magnetic order is undecided, since the lowest states are too close to rank with confidence.", "The gap depends on the order: in r²SCAN+U and on the same k-points, another state, with opposed spins and no net moment, has a gap that is 0.13 eV wider."], "on_the_method": {"known_error": "We have no test on magnets or on bands as narrow as its electrons', whose masses depend strongly on the functional and the U, and whose real carriers often hop as small polarons."}}, "run_times": {"this_property": ["r²SCAN+U single point with band energies, 6 runs (18 atoms, 144 k-points, spin-polarised): from 10 s (bands at 28 k-points) to 98 s (bands at 320 k-points) on 16 vCPUs, summing to 3.9 min.", "BoltzTraP2, band interpolation and Boltzmann transport (18 atoms, 7 bands, 239 irreducible k-points): 13 s on 4 vCPUs (Intel Xeon).", "Together these used 63 vCPU-minutes."]}}